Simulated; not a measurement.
{"property": "XPS core-level shifts at a defect", "host": "crystalline InGaZnO₄, with Ga and Zn ordered in rows", "formula": "InGaZnO4", "space_group": "P2/m", "defect": "N on a site of O next to Sn on a site of Ga", "symbol": "N_O–Sn_Ga(0)", "charge": 0, "series": ["Core-level shifts of N in crystalline InGaZnO₄, with Ga and Zn ordered in rows", "Core-level shifts of Sn in crystalline InGaZnO₄, with Ga and Zn ordered in rows", "Core-level shifts of the host's atoms around a guest on a site of O next to Sn on a site of Ga in crystalline InGaZnO₄, with Ga and Zn ordered in rows"], "method": "Every value is calculated by DFT, and not measured, in the plane-wave PAW program VASP 6.6.1. The cell has 168 sites, on a lattice from r²SCAN in our DFT code, with one mean-value k-point, a cutoff of 410 eV, a finer grid for the density than usual and the PAW files Ga_d_GW, In_d, N, O, Sn_d and Zn. The start is the lowest state of this charge in an earlier search of many sites, shapes and spins, in r²SCAN and HSE06. Its relaxation is in the meta-GGA r²SCAN, as a closed shell. That state's bonds, charges and core levels are used to choose at most three atoms, within 5.5 Å of the defect. On that structure, r²SCAN, the screened hybrid HSE06 and the GGA PBEsol give each one's binding energy as the difference of two total energies (ΔSCF), without and with a whole core hole. Its electron leaves the cell, the valence electrons relax, and the atoms and the other core electrons are held. The hole has no spin, and there is no spin–orbit coupling. Such an energy holds a constant of the PAW file, so only its shift is given, from a reference in the same supercell. Our own code aligns each cell with the perfect one by its far atoms' core levels, and takes out the potential of a charged defect's images, as Kumagai and Oba's point charges (Phys. Rev. B 89, 195205) in the crystal's calculated static permittivity. Bader charges are from critic2, with the smooth valence density summed in the whole density's basins, so they can differ from all-electron ones. The warm-ups start from neutral atoms' density, which in a charged cell draws a harmless warning from VASP's mixer (BRMIX).", "definitions": "A positive shift is to a higher binding energy. It's that between two peaks of one sample, with one Fermi level, in the limit of few defects. A defect that moves the Fermi level also moves all the peaks together, which isn't counted. A charged defect's own potential is counted, with no screening by free carriers or by a nearby defect of the other sign. The initial-state part is from the Kohn–Sham core level in the ground state, and the screening part is the rest, which is negative where the electrons screen the hole better than at the reference. The final state is the one that an SCF with a closed shell reached, and there are no satellites, widths or intensities. Few atoms lie beside a dilute defect, so a shift doesn't show that its peak could be seen. A small v is a vacancy.", "lab_check": "This method missed its lab check, whose mark was a mean miss of 25%. On 36 shifts of a host's atom with one or two known bonds changed, r²SCAN's mean miss was 0.63 eV, or 56% of the measured shifts' mean size (59% in HSE06 and 52% in PBEsol). Of the 34 that were measured at 0.3 eV or more, it gave 33 the right sign and 1 almost no shift, but it gave the smaller shift of Si–H in silicon the wrong sign. All are lines of O, C, Si, Ge or As, so no metal's line was checked, and none was measured at a lone defect in a bulk crystal. They are of the same bond at a surface, at an interface or in a film, where its strain, screening and charge differ. Our shift was too large in 13 of the 14 where our defect was charged (mostly O–H), and too small in 15 of the 22 where it was neutral. On 6 shifts between two forms of a guest, mostly in heavily doped or implanted samples, r²SCAN's mean miss was 2.55 eV (89%), with every sign right. Most of that miss is from two shifts in SiO₂ between forms of opposite charge, which it made about 2.5 times too large.", "known_error": "In our tests in r²SCAN, a cell about twice as large moved 35 shifts at 16 charged defects by a mean 0.02 eV (1.5% of their mean size) and at most 0.08, and 12 shifts at 6 neutral ones by a mean 0.04 eV (6%) and at most 0.15, at a deep defect in silicon. A cutoff of 600 eV with harder PAW files for the light elements moved 20 shifts by a mean 0.01 eV (0.7%). Like atoms' core levels in the perfect cells differ by up to 0.04 eV, and mostly by under 0.01, so a shift of under 0.1 eV means little. Searching 61 defects again, with three times the random moves, found a lower state at 7 of their 183 stable charges (4%).", "lines": [{"line": "N 1s", "atom": "N1", "which": "the defect's own N", "neighbours_in_r²SCAN": "1 Ga at 1.88 Å, 2 Zn at 1.95 to 1.96 Å and 1 Sn at 2.06 Å", "Bader_charge_in_r²SCAN_e": -1.55, "against": "the line of N_O(-1) in the same crystal", "shift_eV": {"r²SCAN": 0.76, "HSE06": 0.8, "PBEsol": 0.72}, "agreement_between_methods": "The three methods agree on the sign. They span 0.08 eV, or 11% of their mean size.", "parts_in_r²SCAN_eV": {"initial_state": 0.8, "screening": -0.04}, "alignment_and_images_included_in_r²SCAN_eV": 0.36, "reference_sites_in_r²SCAN": [{"neighbours": "2 Ga at 1.87 Å and 2 Zn at 1.93 to 2.07 Å", "Bader_charge_e": -1.57}]}, {"line": "Sn 3d", "atom": "Sn2", "which": "the defect's own Sn", "neighbours_in_r²SCAN": "4 O at 1.99 to 2.05 Å and 1 N at 2.06 Å", "Bader_charge_in_r²SCAN_e": 2.38, "against": "the line of Sn_Ga(+1) in the same crystal", "shift_eV": {"r²SCAN": -1.01, "HSE06": -1.05, "PBEsol": -0.93}, "agreement_between_methods": "The three methods agree on the sign. They span 0.12 eV, or 12% of their mean size.", "parts_in_r²SCAN_eV": {"initial_state": -0.92, "screening": -0.09}, "alignment_and_images_included_in_r²SCAN_eV": -0.29, "reference_sites_in_r²SCAN": [{"neighbours": "5 O at 1.97 to 2.12 Å", "Bader_charge_e": 2.44}]}, {"line": "Ga 2p", "atom": "Ga3", "which": "the Ga whose bonds the defect changes most, or one of several such, which is on or near a site of its own, 1.9 Å from the nearest part of the defect", "neighbours_in_r²SCAN": "1 N at 1.88 Å and 3 O at 1.90 to 1.91 Å", "Bader_charge_in_r²SCAN_e": 1.83, "against": "the line of Ga in the perfect crystal", "shift_eV": {"r²SCAN": -0.29, "HSE06": -0.32, "PBEsol": -0.25}, "agreement_between_methods": "The three methods agree on the sign. They span 0.07 eV, or 24% of their mean size.", "parts_in_r²SCAN_eV": {"initial_state": -0.14, "screening": -0.15}, "alignment_and_images_included_in_r²SCAN_eV": 0.08, "reference_sites_in_r²SCAN": [{"neighbours": "5 O at 1.88 to 2.15 Å", "Bader_charge_e": 1.93}]}], "structure_in_r²SCAN": {"shape": "One N lies on a 4-fold site of O, with 1 Ga at 1.88 Å, 2 Zn at 1.95 to 1.96 Å and 1 Sn at 2.06 Å. One Sn lies on a 5-fold site of Ga, with 4 O at 1.99 to 2.05 Å and 1 N at 2.06 Å. Those two atoms are 2.06 Å apart. The site of O that holds N is of kind 1 of 4, which has 2 Ga at 1.88 to 2.15 Å and 2 Zn at 1.97 Å in the perfect crystal.", "largest_force_eV_per_Å": 0.03, "nearest_and_most_shifted_atoms": {"columns": "atom, x, y and z (Å from the defect's middle), Bader charge (e), and initial-state shift (eV; Ga 2p, In 3d, N 1s, O 1s, Sn 3d and Zn 2p) from its own site in the perfect crystal, or for one of the defect's own atoms from its reference", "rows": ["N1 0.008 0.004 -1.029 -1.55 +0.80", "Sn2 -0.008 -0.004 1.030 +2.38 -0.92", "Ga3 1.594 0.917 -1.476 +1.83 -0.14", "Zn4 -1.659 0.905 -1.510 +1.27 -0.02", "Zn5 -0.042 -1.889 -1.515 +1.27 -0.02", "O6 1.715 0.986 1.014 -1.30 -0.21", "O7 0.021 -2.026 1.019 -1.30 +0.00", "O8 -1.746 1.030 1.025 -1.30 -0.01", "O9 -0.038 -0.023 3.078 -1.30 +0.28", "O10 1.630 0.938 -3.383 -1.31 +0.03", "O11 -1.723 0.907 -3.482 -1.28 -0.04", "O12 -0.071 -1.951 -3.484 -1.28 -0.04", "O13 1.583 2.788 -1.144 -1.30 -0.02", "O14 3.213 -0.023 -1.150 -1.30 -0.01", "O15 1.644 -2.851 -1.048 -1.30 -0.05", "O16 -1.652 2.846 -1.037 -1.30 -0.05", "Zn17 1.672 2.912 1.209 +1.33 -0.07", "Zn18 3.360 -0.015 1.214 +1.33 -0.06", "In19 1.669 0.962 4.168 +1.94 +0.07", "O20 1.676 2.899 3.199 -1.28 -0.07", "O21 3.351 -0.003 3.202 -1.28 -0.07"]}, "references": {"N_O(-1)": "One N lies on a 4-fold site of O, with 2 Ga at 1.87 Å and 2 Zn at 1.93 to 2.07 Å. The site of O that holds N is of kind 2 of 4, which has 2 Ga at 1.90 Å and 2 Zn at 1.99 to 2.34 Å in the perfect crystal.", "Sn_Ga(+1)": "One Sn lies on a 5-fold site of Ga, with 5 O at 1.97 to 2.12 Å."}, "primitive_cell_Å": ["6.6346 0.0248 0.0275", "-1.6479 2.8543 0.0000", "1.6985 0.9806 8.6074"], "supercell_matrix": [[-2, -3, 1], [0, 3, -1], [-1, -3, -1]], "nearest_image_Å": 13.2}, "run_times": ["r²SCAN relaxation in VASP, with core levels and a triplet's single point, 3 runs (168 atoms): 1,539 to 3,899 s each on 16 vCPUs (AMD EPYC).", "r²SCAN relaxation of the perfect cell in VASP, with core levels (168 atoms): 1,183 s on 16 vCPUs (AMD EPYC).", "r²SCAN single point in VASP, and its Bader charges in critic2, 4 runs (168 atoms): 760 to 1,367 s each on 16 vCPUs (AMD EPYC).", "r²SCAN single points without a core hole and with each, in VASP, from a semilocal warm-up, 5 runs (168 atoms): 829 to 2,819 s each on 16 vCPUs (AMD EPYC, Intel Xeon).", "HSE06 single point without a core hole, in VASP, from a semilocal warm-up, 4 runs (168 atoms): 2,800 to 4,660 s each on 16 vCPUs (AMD EPYC, Intel Xeon).", "HSE06 single point with a core hole, in VASP, from a semilocal warm-up, 10 runs (168 atoms): 2,747 to 4,472 s each on 16 vCPUs (AMD EPYC, Intel Xeon).", "PBEsol single points without a core hole and with each, in VASP, from a semilocal warm-up, 5 runs (168 atoms): 487 to 3,202 s each on 16 vCPUs (AMD EPYC).", "PBEsol single point without a core hole, in VASP, from a semilocal warm-up (168 atoms): 293 s on 16 vCPUs (AMD EPYC)."]}